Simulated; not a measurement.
{"formula": "La3SiN", "space_group": "Pnma", "property": "Bader charges", "method": {"name": "r²SCAN+rVV10, with Bader's analysis of the density", "program": "our DFT code", "known_error": "In our tests on over 100 crystals, our DFT code's and VASP's mean charges of an element differed by 0.01 e in the median, and by about 0.3 e at most, in perchlorates, where our DFT code's match a calculation with all the electrons."}, "notes": ["Sites are numbered by element in the order of the structure's list, and are given only where an element's atoms differ by 0.05 e or more.", "A Bader charge is not an oxidation state: in a salt it's usually smaller, and in an alloy it also counts how the atoms share the space.", "Our own script averages the atoms' charges, and gives any maximum of the density on a bond between two like atoms of a non-metal or metalloid to those atoms.", "Electrons between the atoms, as in an electride, count as an atom's unless the density has a maximum there."], "values": {"mean_charges_e": {"La": 1.28, "Si": -2.01, "N": -1.83}, "charges_of_unlike_sites_e": {"La1": 1.32, "La2": 1.26}, "mean_basin_volumes_Å3": {"La": 24.4, "Si": 36.6, "N": 14.9}}, "structure": {"cell": {"a": 7.166, "b": 10.142, "c": 6.856}, "sites": [["La", "4c", 0.021, 0.25, 0.0569], ["La", "8d", 0.1963, 0.0294, 0.6951], ["Si", "4c", 0.4507, 0.25, 0.9822], ["N", "4a", 0, 0, 0]], "relaxed_in": "r²SCAN+rVV10", "starting_structure": "a calculated one from the Alexandria database"}, "ground_state": {"method": "r²SCAN+rVV10", "program": "our DFT code", "energy_above_hull_meV_per_atom": 19, "magnetic_order": "none"}, "run_times": {"this_property": ["Our DFT code, r²SCAN+rVV10 single point with Bader charges (20 atoms, 200 k-points): 25 s on 16 vCPUs (AMD EPYC)."]}}